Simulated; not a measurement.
{"series": "On the fivefold site of the (01-12) face of a trifluoride of corner-sharing octahedra, B(CH₃)₃ hands one CH₃ to a metal atom, and leaves with one of the surface's halogen atoms", "what_changes": "the compound", "about": "These values are gathered from the members' own records, and the series may have further members that aren't given here. A pair of members is compared in the methods that have both. The methods disagree on it if two put it in opposite orders, each by more than any stated margin, and it's otherwise too close to tell if one is within that margin. Signs are counted likewise. A percentage is null where the mean size is within the margin. Agreement between methods doesn't show that they're right.", "quantities": [{"quantity": "the barrier from the lowest earlier minimum on the surface to the saddle, in eV", "methods_and_checks": ["A model of a step in thermal atomic layer etching. Materials and reagents are varied systematically, so this pair needn't be a known or workable etch. A star marks what is bound to the surface. Each gas is the one written molecule, though some would condense or form dimers, as those of Al and Ga do strongly. Plane-wave PAW DFT on slabs in the DFT code, with no zero-point terms. A learned potential proposed the structures, r²SCAN+rVV10 converged them, and any other method is a single point on those. This sort missed our check against the temperatures at which chlorosilanes begin to exchange Cl for F on fluoride powders, which tests only an order. Over 14 cases, the path's highest point over the free reagent in r²SCAN+rVV10 put 16 of 22 like pairs (73%) in the measured order, where the mark was 75% and chance gives 50%. No other reagent or sort of surface was tested. Si(CH₃)₄, which doesn't react, lay above SiCl₄ on 5 of the 5 fluorides that have both values, where the mark was 5 of 6. No single step's measured barrier was found. RPBE has no dispersion term, so can put a state that dispersion binds, as it does a large adsorbed molecule, far too high. The methods' agreement is therefore also counted without it. A search with twice the effort and another seed led DFT to a highest saddle or a product over 0.1 eV lower in 8 of 28 repeated cases (by up to 1.19 eV), and to another sort of outcome in 3. On bare oxides alone, it found a lower one in 4 of 7. "], "members": [{"member": "AlF₃", "note": "F* + B(CH₃)₃ → CH₃* + BF(CH₃)₂. B goes to a terminal F that isn't bonded to that Al atom. In r²SCAN+rVV10 this path's own products lie 1.3 eV above the saddle.", "r²SCAN+rVV10": 0.67, "HSE06-D3(BJ)": 0.67, "rev-vdW-DF2": 0.66, "RPBE": 0.81, "ωB97M-V": 0.7}, {"member": "GaF₃", "note": "F* + B(CH₃)₃ → CH₃* + BF(CH₃)₂. B goes to a terminal F that isn't bonded to that Ga atom. In r²SCAN+rVV10 this path's own products lie 0.6 eV above the saddle. Its own record lists a doubt.", "r²SCAN+rVV10": 0.23, "HSE06-D3(BJ)": 0.25, "rev-vdW-DF2": 0.22, "RPBE": 0.4, "ωB97M-V": 0.26}], "agreement": {"margin": 0.03, "all methods but RPBE": {"on_each_member's_sign": {"agree": 2, "disagree": 0}, "on_each_pair's_order": {"agree": 1, "disagree": 0}}, "all methods": {"on_each_member's_sign": {"agree": 2, "disagree": 0}, "on_each_pair's_order": {"agree": 1, "disagree": 0}}, "HSE06-D3(BJ) against r²SCAN+rVV10": {"on_each_member's_sign": {"agree": 2, "disagree": 0}, "on_each_pair's_order": {"agree": 1, "disagree": 0}, "mean_difference": 0.01, "mean_absolute_difference_as_percent_of_the_mean_size": 2.2, "mean_absolute_difference_in_changes_between_members_as_percent_of_their_mean_size": 4.5}, "rev-vdW-DF2 against r²SCAN+rVV10": {"on_each_member's_sign": {"agree": 2, "disagree": 0}, "on_each_pair's_order": {"agree": 1, "disagree": 0}, "mean_difference": -0.01, "mean_absolute_difference_as_percent_of_the_mean_size": 2.2, "mean_absolute_difference_in_changes_between_members_as_percent_of_their_mean_size": 0.0}, "ωB97M-V against r²SCAN+rVV10": {"on_each_member's_sign": {"agree": 2, "disagree": 0}, "on_each_pair's_order": {"agree": 1, "disagree": 0}, "mean_difference": 0.03, "mean_absolute_difference_as_percent_of_the_mean_size": 6.7, "mean_absolute_difference_in_changes_between_members_as_percent_of_their_mean_size": 0.0}, "RPBE against r²SCAN+rVV10": {"on_each_member's_sign": {"agree": 2, "disagree": 0}, "on_each_pair's_order": {"agree": 1, "disagree": 0}, "mean_difference": 0.155, "mean_absolute_difference_as_percent_of_the_mean_size": 34.4, "mean_absolute_difference_in_changes_between_members_as_percent_of_their_mean_size": 6.8}}}, {"quantity": "the largest rise on the whole way from the reactants to the products, any desorption included, in eV", "methods_and_checks": ["A model of a step in thermal atomic layer etching. Materials and reagents are varied systematically, so this pair needn't be a known or workable etch. A star marks what is bound to the surface. Each gas is the one written molecule, though some would condense or form dimers, as those of Al and Ga do strongly. Plane-wave PAW DFT on slabs in the DFT code, with no zero-point terms. A learned potential proposed the structures, r²SCAN+rVV10 converged them, and any other method is a single point on those. This sort missed our check against the temperatures at which chlorosilanes begin to exchange Cl for F on fluoride powders, which tests only an order. Over 14 cases, the path's highest point over the free reagent in r²SCAN+rVV10 put 16 of 22 like pairs (73%) in the measured order, where the mark was 75% and chance gives 50%. No other reagent or sort of surface was tested. Si(CH₃)₄, which doesn't react, lay above SiCl₄ on 5 of the 5 fluorides that have both values, where the mark was 5 of 6. No single step's measured barrier was found. RPBE has no dispersion term, so can put a state that dispersion binds, as it does a large adsorbed molecule, far too high. The methods' agreement is therefore also counted without it. A search with twice the effort and another seed led DFT to a highest saddle or a product over 0.1 eV lower in 8 of 28 repeated cases (by up to 1.19 eV), and to another sort of outcome in 3. On bare oxides alone, it found a lower one in 4 of 7. "], "members": [{"member": "AlF₃", "note": "F* + B(CH₃)₃ → CH₃* + BF(CH₃)₂. B goes to a terminal F that isn't bonded to that Al atom. In r²SCAN+rVV10 this path's own products lie 1.3 eV above the saddle.", "r²SCAN+rVV10": 1.99, "HSE06-D3(BJ)": 1.84, "rev-vdW-DF2": 1.71, "RPBE": 1.26, "ωB97M-V": 1.9}, {"member": "GaF₃", "note": "F* + B(CH₃)₃ → CH₃* + BF(CH₃)₂. B goes to a terminal F that isn't bonded to that Ga atom. In r²SCAN+rVV10 this path's own products lie 0.6 eV above the saddle. In r²SCAN+rVV10 it is the leaving molecule's desorption (with any later settling of the surface), after the exchange, from the most strongly bound state that a separate search found, into which no path was calculated. Along the path alone it's 1.16 eV. Its own record lists a doubt.", "r²SCAN+rVV10": 1.52, "HSE06-D3(BJ)": 1.28, "rev-vdW-DF2": 1.18, "RPBE": 0.67, "ωB97M-V": 1.45}], "agreement": {"margin": 0.03, "all methods but RPBE": {"on_each_member's_sign": {"agree": 2, "disagree": 0}, "on_each_pair's_order": {"agree": 1, "disagree": 0}}, "all methods": {"on_each_member's_sign": {"agree": 2, "disagree": 0}, "on_each_pair's_order": {"agree": 1, "disagree": 0}}, "HSE06-D3(BJ) against r²SCAN+rVV10": {"on_each_member's_sign": {"agree": 2, "disagree": 0}, "on_each_pair's_order": {"agree": 1, "disagree": 0}, "mean_difference": -0.195, "mean_absolute_difference_as_percent_of_the_mean_size": 11.1, "mean_absolute_difference_in_changes_between_members_as_percent_of_their_mean_size": 19.1}, "rev-vdW-DF2 against r²SCAN+rVV10": {"on_each_member's_sign": {"agree": 2, "disagree": 0}, "on_each_pair's_order": {"agree": 1, "disagree": 0}, "mean_difference": -0.31, "mean_absolute_difference_as_percent_of_the_mean_size": 17.7, "mean_absolute_difference_in_changes_between_members_as_percent_of_their_mean_size": 12.8}, "ωB97M-V against r²SCAN+rVV10": {"on_each_member's_sign": {"agree": 2, "disagree": 0}, "on_each_pair's_order": {"agree": 1, "disagree": 0}, "mean_difference": -0.08, "mean_absolute_difference_as_percent_of_the_mean_size": 4.6, "mean_absolute_difference_in_changes_between_members_as_percent_of_their_mean_size": 4.3}, "RPBE against r²SCAN+rVV10": {"on_each_member's_sign": {"agree": 2, "disagree": 0}, "on_each_pair's_order": {"agree": 1, "disagree": 0}, "mean_difference": -0.79, "mean_absolute_difference_as_percent_of_the_mean_size": 45.0, "mean_absolute_difference_in_changes_between_members_as_percent_of_their_mean_size": 25.5}}}, {"quantity": "the saddle's energy from the gas, in eV", "methods_and_checks": ["A model of a step in thermal atomic layer etching. Materials and reagents are varied systematically, so this pair needn't be a known or workable etch. A star marks what is bound to the surface. Each gas is the one written molecule, though some would condense or form dimers, as those of Al and Ga do strongly. Plane-wave PAW DFT on slabs in the DFT code, with no zero-point terms. A learned potential proposed the structures, r²SCAN+rVV10 converged them, and any other method is a single point on those. This sort missed our check against the temperatures at which chlorosilanes begin to exchange Cl for F on fluoride powders, which tests only an order. Over 14 cases, the path's highest point over the free reagent in r²SCAN+rVV10 put 16 of 22 like pairs (73%) in the measured order, where the mark was 75% and chance gives 50%. No other reagent or sort of surface was tested. Si(CH₃)₄, which doesn't react, lay above SiCl₄ on 5 of the 5 fluorides that have both values, where the mark was 5 of 6. No single step's measured barrier was found. RPBE has no dispersion term, so can put a state that dispersion binds, as it does a large adsorbed molecule, far too high. The methods' agreement is therefore also counted without it. A search with twice the effort and another seed led DFT to a highest saddle or a product over 0.1 eV lower in 8 of 28 repeated cases (by up to 1.19 eV), and to another sort of outcome in 3. On bare oxides alone, it found a lower one in 4 of 7. "], "members": [{"member": "AlF₃", "note": "F* + B(CH₃)₃ → CH₃* + BF(CH₃)₂. B goes to a terminal F that isn't bonded to that Al atom. In r²SCAN+rVV10 this path's own products lie 1.3 eV above the saddle.", "r²SCAN+rVV10": -0.07, "HSE06-D3(BJ)": 0.04, "rev-vdW-DF2": 0.11, "RPBE": 1.06, "ωB97M-V": 0.0}, {"member": "GaF₃", "note": "F* + B(CH₃)₃ → CH₃* + BF(CH₃)₂. B goes to a terminal F that isn't bonded to that Ga atom. In r²SCAN+rVV10 this path's own products lie 0.6 eV above the saddle. Its own record lists a doubt.", "r²SCAN+rVV10": -0.58, "HSE06-D3(BJ)": -0.4, "rev-vdW-DF2": -0.37, "RPBE": 0.67, "ωB97M-V": -0.48}], "agreement": {"margin": 0.03, "all methods but RPBE": {"on_each_member's_sign": {"agree": 1, "disagree": 1}, "on_each_pair's_order": {"agree": 1, "disagree": 0}}, "all methods": {"on_each_member's_sign": {"agree": 0, "disagree": 2}, "on_each_pair's_order": {"agree": 1, "disagree": 0}}, "HSE06-D3(BJ) against r²SCAN+rVV10": {"on_each_member's_sign": {"agree": 1, "disagree": 1}, "on_each_pair's_order": {"agree": 1, "disagree": 0}, "mean_difference": 0.145, "mean_absolute_difference_as_percent_of_the_mean_size": 44.6, "mean_absolute_difference_in_changes_between_members_as_percent_of_their_mean_size": 13.7}, "rev-vdW-DF2 against r²SCAN+rVV10": {"on_each_member's_sign": {"agree": 1, "disagree": 1}, "on_each_pair's_order": {"agree": 1, "disagree": 0}, "mean_difference": 0.195, "mean_absolute_difference_as_percent_of_the_mean_size": 60.0, "mean_absolute_difference_in_changes_between_members_as_percent_of_their_mean_size": 5.9}, "ωB97M-V against r²SCAN+rVV10": {"on_each_member's_sign": {"agree": 1, "disagree": 0, "too_close_to_tell": 1}, "on_each_pair's_order": {"agree": 1, "disagree": 0}, "mean_difference": 0.085, "mean_absolute_difference_as_percent_of_the_mean_size": 26.2, "mean_absolute_difference_in_changes_between_members_as_percent_of_their_mean_size": 5.9}, "RPBE against r²SCAN+rVV10": {"on_each_member's_sign": {"agree": 0, "disagree": 2}, "on_each_pair's_order": {"agree": 1, "disagree": 0}, "mean_difference": 1.19, "mean_absolute_difference_as_percent_of_the_mean_size": 366.2, "mean_absolute_difference_in_changes_between_members_as_percent_of_their_mean_size": 23.5}}}, {"quantity": "the adsorption energy, in eV", "methods_and_checks": ["A model of a step in thermal atomic layer etching. Materials and reagents are varied systematically, so this pair needn't be a known or workable etch. A star marks what is bound to the surface. Each gas is the one written molecule, though some would condense or form dimers, as those of Al and Ga do strongly. Plane-wave PAW DFT on slabs in the DFT code, with no zero-point terms. A learned potential proposed the structures, r²SCAN+rVV10 converged them, and any other method is a single point on those. This sort missed our check against the temperatures at which chlorosilanes begin to exchange Cl for F on fluoride powders, which tests only an order. Over 14 cases, the path's highest point over the free reagent in r²SCAN+rVV10 put 16 of 22 like pairs (73%) in the measured order, where the mark was 75% and chance gives 50%. No other reagent or sort of surface was tested. Si(CH₃)₄, which doesn't react, lay above SiCl₄ on 5 of the 5 fluorides that have both values, where the mark was 5 of 6. No single step's measured barrier was found. RPBE has no dispersion term, so can put a state that dispersion binds, as it does a large adsorbed molecule, far too high. The methods' agreement is therefore also counted without it. A search with twice the effort and another seed led DFT to a highest saddle or a product over 0.1 eV lower in 8 of 28 repeated cases (by up to 1.19 eV), and to another sort of outcome in 3. On bare oxides alone, it found a lower one in 4 of 7. "], "members": [{"member": "AlF₃", "note": "F* + B(CH₃)₃ → CH₃* + BF(CH₃)₂.", "r²SCAN+rVV10": -0.74, "HSE06-D3(BJ)": -0.63, "rev-vdW-DF2": -0.55, "RPBE": 0.25, "ωB97M-V": -0.71}, {"member": "GaF₃", "note": "F* + B(CH₃)₃ → CH₃* + BF(CH₃)₂. Its own record lists a doubt.", "r²SCAN+rVV10": -0.82, "HSE06-D3(BJ)": -0.65, "rev-vdW-DF2": -0.59, "RPBE": 0.27, "ωB97M-V": -0.74}], "agreement": {"margin": 0.03, "all methods but RPBE": {"on_each_member's_sign": {"agree": 2, "disagree": 0}, "on_each_pair's_order": {"agree": 0, "disagree": 0, "too_close_to_tell": 1}}, "all methods": {"on_each_member's_sign": {"agree": 0, "disagree": 2}, "on_each_pair's_order": {"agree": 0, "disagree": 0, "too_close_to_tell": 1}}, "HSE06-D3(BJ) against r²SCAN+rVV10": {"on_each_member's_sign": {"agree": 2, "disagree": 0}, "on_each_pair's_order": {"agree": 0, "disagree": 0, "too_close_to_tell": 1}, "mean_difference": 0.14, "mean_absolute_difference_as_percent_of_the_mean_size": 17.9, "mean_absolute_difference_in_changes_between_members_as_percent_of_their_mean_size": 75.0}, "rev-vdW-DF2 against r²SCAN+rVV10": {"on_each_member's_sign": {"agree": 2, "disagree": 0}, "on_each_pair's_order": {"agree": 1, "disagree": 0}, "mean_difference": 0.21, "mean_absolute_difference_as_percent_of_the_mean_size": 26.9, "mean_absolute_difference_in_changes_between_members_as_percent_of_their_mean_size": 50.0}, "ωB97M-V against r²SCAN+rVV10": {"on_each_member's_sign": {"agree": 2, "disagree": 0}, "on_each_pair's_order": {"agree": 0, "disagree": 0, "too_close_to_tell": 1}, "mean_difference": 0.055, "mean_absolute_difference_as_percent_of_the_mean_size": 7.1, "mean_absolute_difference_in_changes_between_members_as_percent_of_their_mean_size": 62.5}, "RPBE against r²SCAN+rVV10": {"on_each_member's_sign": {"agree": 0, "disagree": 2}, "on_each_pair's_order": {"agree": 0, "disagree": 0, "too_close_to_tell": 1}, "mean_difference": 1.04, "mean_absolute_difference_as_percent_of_the_mean_size": 133.3, "mean_absolute_difference_in_changes_between_members_as_percent_of_their_mean_size": 125.0}}}, {"quantity": "the reaction energy, in eV", "methods_and_checks": ["A model of a step in thermal atomic layer etching. Materials and reagents are varied systematically, so this pair needn't be a known or workable etch. A star marks what is bound to the surface. Each gas is the one written molecule, though some would condense or form dimers, as those of Al and Ga do strongly. Plane-wave PAW DFT on slabs in the DFT code, with no zero-point terms. A learned potential proposed the structures, r²SCAN+rVV10 converged them, and any other method is a single point on those. This sort missed our check against the temperatures at which chlorosilanes begin to exchange Cl for F on fluoride powders, which tests only an order. Over 14 cases, the path's highest point over the free reagent in r²SCAN+rVV10 put 16 of 22 like pairs (73%) in the measured order, where the mark was 75% and chance gives 50%. No other reagent or sort of surface was tested. Si(CH₃)₄, which doesn't react, lay above SiCl₄ on 5 of the 5 fluorides that have both values, where the mark was 5 of 6. No single step's measured barrier was found. RPBE has no dispersion term, so can put a state that dispersion binds, as it does a large adsorbed molecule, far too high. The methods' agreement is therefore also counted without it. A search with twice the effort and another seed led DFT to a highest saddle or a product over 0.1 eV lower in 8 of 28 repeated cases (by up to 1.19 eV), and to another sort of outcome in 3. On bare oxides alone, it found a lower one in 4 of 7. "], "members": [{"member": "AlF₃", "note": "F* + B(CH₃)₃ → CH₃* + BF(CH₃)₂.", "r²SCAN+rVV10": 1.25, "HSE06-D3(BJ)": 1.21, "rev-vdW-DF2": 1.16, "RPBE": 1.26, "ωB97M-V": 1.19}, {"member": "GaF₃", "note": "F* + B(CH₃)₃ → CH₃* + BF(CH₃)₂. Its own record lists a doubt.", "r²SCAN+rVV10": -0.03, "HSE06-D3(BJ)": -0.04, "rev-vdW-DF2": -0.17, "RPBE": 0.02, "ωB97M-V": -0.08}], "agreement": {"margin": 0.03, "all methods but RPBE": {"on_each_member's_sign": {"agree": 1, "disagree": 0, "too_close_to_tell": 1}, "on_each_pair's_order": {"agree": 1, "disagree": 0}}, "all methods": {"on_each_member's_sign": {"agree": 1, "disagree": 0, "too_close_to_tell": 1}, "on_each_pair's_order": {"agree": 1, "disagree": 0}}, "HSE06-D3(BJ) against r²SCAN+rVV10": {"on_each_member's_sign": {"agree": 1, "disagree": 0, "too_close_to_tell": 1}, "on_each_pair's_order": {"agree": 1, "disagree": 0}, "mean_difference": -0.025, "mean_absolute_difference_as_percent_of_the_mean_size": 3.9, "mean_absolute_difference_in_changes_between_members_as_percent_of_their_mean_size": 2.3}, "rev-vdW-DF2 against r²SCAN+rVV10": {"on_each_member's_sign": {"agree": 1, "disagree": 0, "too_close_to_tell": 1}, "on_each_pair's_order": {"agree": 1, "disagree": 0}, "mean_difference": -0.115, "mean_absolute_difference_as_percent_of_the_mean_size": 18.0, "mean_absolute_difference_in_changes_between_members_as_percent_of_their_mean_size": 3.9}, "ωB97M-V against r²SCAN+rVV10": {"on_each_member's_sign": {"agree": 1, "disagree": 0, "too_close_to_tell": 1}, "on_each_pair's_order": {"agree": 1, "disagree": 0}, "mean_difference": -0.055, "mean_absolute_difference_as_percent_of_the_mean_size": 8.6, "mean_absolute_difference_in_changes_between_members_as_percent_of_their_mean_size": 0.8}, "RPBE against r²SCAN+rVV10": {"on_each_member's_sign": {"agree": 1, "disagree": 0, "too_close_to_tell": 1}, "on_each_pair's_order": {"agree": 1, "disagree": 0}, "mean_difference": 0.03, "mean_absolute_difference_as_percent_of_the_mean_size": 4.7, "mean_absolute_difference_in_changes_between_members_as_percent_of_their_mean_size": 3.1}}}]}